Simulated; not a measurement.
{"pair": "He–Cu", "atomic_numbers": [2, 29], "series": ["Short-range repulsion between He and another atom", "Short-range repulsion between Cu and another atom"], "about": "The energy of two neutral atoms as they're pushed together, over that of the separate atoms in the same method. It sets how an ion scatters and slows in plasma etching, sputtering and implantation. Each value is that of the lowest electronic state found with the nuclei at rest. A real collision can be too fast to stay in that state, and can eject electrons, and in a solid the neighbours change the last few eV.", "method": "All-electron calculations in PySCF, spin-unrestricted, with scalar relativity (spin-free X2C), Gaussian nuclei, density fitting and no spin–orbit coupling. The basis is Dyall's uncontracted all-electron triple-zeta one, to which we added even-tempered diffuse functions, and d and f functions in its gaps. It has no counterpoise correction. Of the functionals, r²SCAN is the main one, and only ωB97M-V has a term for dispersion.", "search": "At each distance r²SCAN searched the spins and the numbers of filled σ, π, δ and φ orbitals, in the like double-zeta basis, with real orbitals and the symmetry C2v. It moved one electron at a time, tried the neighbouring distances' configurations and orbitals, and tried opposite spins on the two atoms. The other methods ranked up to twelve of its configurations within 2 eV of its lowest, in that basis. Its own lowest few and each of theirs were then run in the triple-zeta basis, where each method gives its lowest. They all start from r²SCAN's orbitals, so they can miss a state that it puts higher or lacks, as where Hartree–Fock would part the two spins further, or slide into another of the same symmetry. No solution's stability was tested, so one may be a saddle point, and too high. For each free atom, up to eight within 2 eV were run in every method. A d-block atom was also run from every high-spin filling of its s and d orbitals, and of their hybrids. Under about 100 eV, Hartree–Fock then made a like search of its own for the pair, and gives the lower of its two results. MP2 and CCSD(T) weren't run on that search's states.", "correlated_methods": "CCSD(T) is unrestricted MP2 in the triple-zeta basis, plus the difference between CCSD(T) and MP2 in the double-zeta one, without its highest empty orbitals. For the pair it's the lowest over the configurations that are lowest in r²SCAN, ωB97M-V or MP2. A run with an amplitude over 0.6 has broken down, and isn't counted, for the pair or for an atom. CCSD(T) also needs the same Hartree–Fock determinant in both bases. So under 100 eV it isn't given where a jump in the difference between their MP2 correlation energies suggests otherwise, as at about 0.2% of points. MP2 and CCSD(T) correlate all 31 electrons.", "formulas": "ZBL, Kr–C and Molière aren't calculations of this pair. They're the general screened Coulomb formulas that simulators of sputtering and implantation use, with the last two on Firsov's screening length, as in SDTrimSP's manual (Mutzke et al., report IPP 2019-02).", "numerical_checks": "A sample of 89 pairs was searched again, about twice as widely. Atoms with open d shells are the hardest to search, and there is one such atom in 39 of those pairs, and two in 14. Of the sample's 1845 distances, the second search was over 0.05 eV lower at 5 (at worst by 0.08 eV, for Mg–La at 2.2 Å, or 4% of its energy of 2.11 eV), and the first at 4 (at worst by 0.12 eV, for Br–Zr at 2 Å, or 7.1% of its energy of -1.67 eV). At 24 test geometries of 12 pairs, a much finer grid, exact integrals on the same density, and dropping fewer nearly dependent functions each moved r²SCAN's repulsion by at most 0.004 eV, and at most 0.7%.", "lab_check": "This sort of pair hasn't been checked against measurements, which we have only for pairs of noble gases. Pairs of noble gases missed our check against 26 curves of 14 pairs, which were fitted to the scattering of fast beams between 1954 and 1974, and mostly come from one review (Leonas, Sov. Phys. Usp. 15, 266 (1973)). At the middles of those curves, from 0.4 to 78 eV, r²SCAN's closest approach is off by a mean 5.4% (the mark was 5%, the signed mean is +3.7% and the worst 13%), CCSD(T)'s by 5.4% and the ZBL formula's by 9.7%. In its changes between pairs, of a mean 0.61 Å, r²SCAN is off by 21% (the mark was a third), with the right sign in 219 of the 222 over 0.1 Å.", "free_atoms_in_r²SCAN": {"He": {"spin": 0, "highest_filled_level_eV": -16.54}, "Cu": {"spin": 1, "highest_filled_level_eV": -4.91}}, "energies_eV": [{"distance_Å": 0.05, "r²SCAN": 11415.7, "LDA": 11415.8, "PBE0": 11415.5, "ωB97M-V": 11416.4, "Hartree–Fock": 11415.3, "MP2": 11416.9, "CCSD(T)": 11415.8, "ZBL": 11547.0, "Kr–C": 11754.5, "Molière": 11181.1}, {"distance_Å": 0.07, "r²SCAN": 7174.3, "LDA": 7174.3, "PBE0": 7174.0, "ωB97M-V": 7174.8, "Hartree–Fock": 7173.6, "MP2": 7175.3, "CCSD(T)": 7174.2, "ZBL": 7276.5, "Kr–C": 7410.4, "Molière": 7051.2}, {"distance_Å": 0.1, "r²SCAN": 4216.2, "LDA": 4215.6, "PBE0": 4215.8, "ωB97M-V": 4216.3, "Hartree–Fock": 4215.2, "MP2": 4217.0, "CCSD(T)": 4215.9, "ZBL": 4288.4, "Kr–C": 4362.6, "Molière": 4163.3}, {"distance_Å": 0.125, "r²SCAN": 2954.8, "LDA": 2953.8, "PBE0": 2954.4, "ωB97M-V": 2954.9, "Hartree–Fock": 2953.9, "MP2": 2955.8, "CCSD(T)": 2954.6, "ZBL": 3004.7, "Kr–C": 3055.0, "Molière": 2921.3}, {"distance_Å": 0.15, "r²SCAN": 2168.7, "LDA": 2167.5, "PBE0": 2168.2, "ωB97M-V": 2168.8, "Hartree–Fock": 2167.7, "MP2": 2169.8, "CCSD(T)": 2168.6, "ZBL": 2208.8, "Kr–C": 2247.6, "Molière": 2152.3}, {"distance_Å": 0.2, "r²SCAN": 1258.8, "LDA": 1258.0, "PBE0": 1258.4, "ωB97M-V": 1258.9, "Hartree–Fock": 1257.4, "MP2": 1259.9, "CCSD(T)": 1258.6, "ZBL": 1309.7, "Kr–C": 1340.8, "Molière": 1288.3}, {"distance_Å": 0.25, "r²SCAN": 774.2, "LDA": 773.9, "PBE0": 773.9, "ωB97M-V": 774.2, "Hartree–Fock": 772.4, "MP2": 775.2, "CCSD(T)": 773.8, "ZBL": 841.3, "Kr–C": 870.5, "Molière": 842.8}, {"distance_Å": 0.3, "r²SCAN": 497.8, "LDA": 497.7, "PBE0": 497.6, "ωB97M-V": 497.8, "Hartree–Fock": 496.0, "MP2": 498.8, "CCSD(T)": 497.5, "ZBL": 569.8, "Kr–C": 597.3, "Molière": 586.1}, {"distance_Å": 0.35, "r²SCAN": 333.4, "LDA": 333.2, "PBE0": 333.1, "ωB97M-V": 333.4, "Hartree–Fock": 331.6, "MP2": 334.3, "CCSD(T)": 333.0, "ZBL": 401.0, "Kr–C": 425.9, "Molière": 426.2}, {"distance_Å": 0.4, "r²SCAN": 231.6, "LDA": 231.3, "PBE0": 231.4, "ωB97M-V": 231.7, "Hartree–Fock": 230.1, "MP2": 232.6, "CCSD(T)": 231.4, "ZBL": 290.8, "Kr–C": 312.6, "Molière": 320.5}, {"distance_Å": 0.45, "r²SCAN": 166.3, "LDA": 165.8, "PBE0": 166.1, "ωB97M-V": 166.5, "Hartree–Fock": 165.2, "MP2": 167.3, "CCSD(T)": 166.2, "ZBL": 216.0, "Kr–C": 234.7, "Molière": 247.2}, {"distance_Å": 0.5, "r²SCAN": 122.6, "LDA": 122.0, "PBE0": 122.5, "ωB97M-V": 122.9, "Hartree–Fock": 122.0, "MP2": 123.6, "CCSD(T)": 122.6, "ZBL": 163.7, "Kr–C": 179.4, "Molière": 194.5}, {"distance_Å": 0.6, "r²SCAN": 70.19, "LDA": 69.41, "PBE0": 70.27, "ωB97M-V": 70.55, "Hartree–Fock": 70.57, "MP2": 71.15, "CCSD(T)": 70.53, "ZBL": 98.64, "Kr–C": 109.5, "Molière": 125.8}, {"distance_Å": 0.7, "r²SCAN": 41.32, "LDA": 40.52, "PBE0": 41.54, "ωB97M-V": 41.76, "Hartree–Fock": 42.39, "MP2": 42.03, "CCSD(T)": 41.8, "ZBL": 62.49, "Kr–C": 69.91, "Molière": 84.63}, {"distance_Å": 0.8, "r²SCAN": 24.38, "LDA": 23.63, "PBE0": 24.66, "ωB97M-V": 24.82, "Hartree–Fock": 25.74, "MP2": 24.77, "CCSD(T)": 24.84, "ZBL": 41.11, "Kr–C": 46.27, "Molière": 58.48}, {"distance_Å": 0.9, "r²SCAN": 14.34, "LDA": 13.65, "PBE0": 14.62, "ωB97M-V": 14.74, "Hartree–Fock": 15.74, "MP2": 14.48, "CCSD(T)": 14.72, "ZBL": 27.85, "Kr–C": 31.52, "Molière": 41.18}, {"distance_Å": 1.0, "r²SCAN": 8.424, "LDA": 7.811, "PBE0": 8.704, "ωB97M-V": 8.773, "Hartree–Fock": 9.766, "MP2": 8.445, "CCSD(T)": 8.74, "ZBL": 19.31, "Kr–C": 21.97, "Molière": 29.41}, {"distance_Å": 1.1, "r²SCAN": 4.983, "LDA": 4.441, "PBE0": 5.245, "ωB97M-V": 5.28, "Hartree–Fock": 6.212, "MP2": 4.979, "CCSD(T)": 5.254, "ZBL": 13.64, "Kr–C": 15.61, "Molière": 21.23}, {"distance_Å": 1.2, "r²SCAN": 3.0, "LDA": 2.525, "PBE0": 3.24, "ωB97M-V": 3.248, "Hartree–Fock": 4.097, "MP2": 3.036, "CCSD(T)": 3.243, "ZBL": 9.798, "Kr–C": 11.27, "Molière": 15.46}, {"distance_Å": 1.3, "r²SCAN": 1.864, "LDA": 1.451, "PBE0": 2.08, "ωB97M-V": 2.068, "Hartree–Fock": 2.828, "MP2": 1.956, "CCSD(T)": 2.089, "ZBL": 7.133, "Kr–C": 8.235, "Molière": 11.34}, {"distance_Å": 1.4, "r²SCAN": 1.212, "LDA": 0.856, "PBE0": 1.403, "ωB97M-V": 1.378, "Hartree–Fock": 2.054, "MP2": 1.35, "CCSD(T)": 1.423, "ZBL": 5.257, "Kr–C": 6.084, "Molière": 8.364}, {"distance_Å": 1.5, "r²SCAN": 0.833, "LDA": 0.528, "PBE0": 1.0, "ωB97M-V": 0.966, "Hartree–Fock": 1.569, "MP2": 0.998, "CCSD(T)": 1.029, "ZBL": 3.918, "Kr–C": 4.534, "Molière": 6.203}, {"distance_Å": 1.6, "r²SCAN": 0.606, "LDA": 0.345, "PBE0": 0.749, "ωB97M-V": 0.712, "Hartree–Fock": 1.252, "MP2": 0.78, "CCSD(T)": 0.785, "ZBL": 2.95, "Kr–C": 3.403, "Molière": 4.621}, {"distance_Å": 1.8, "r²SCAN": 0.367, "LDA": 0.174, "PBE0": 0.463, "ωB97M-V": 0.43, "Hartree–Fock": 0.878, "MP2": 0.521, "CCSD(T)": 0.503, "ZBL": 1.719, "Kr–C": 1.951, "Molière": 2.594}, {"distance_Å": 2.0, "r²SCAN": 0.243, "LDA": 0.098, "PBE0": 0.301, "ωB97M-V": 0.277, "Hartree–Fock": 0.666, "MP2": 0.356, "CCSD(T)": 0.336, "ZBL": 1.036, "Kr–C": 1.139, "Molière": 1.474}, {"distance_Å": 2.2, "r²SCAN": 0.163, "LDA": 0.053, "PBE0": 0.195, "ωB97M-V": 0.18, "Hartree–Fock": 0.53, "MP2": 0.236, "CCSD(T)": 0.22, "ZBL": 0.643, "Kr–C": 0.673, "Molière": 0.846}, {"distance_Å": 2.4, "r²SCAN": 0.108, "LDA": 0.023, "PBE0": 0.123, "ωB97M-V": 0.115, "Hartree–Fock": 0.333, "MP2": 0.149, "CCSD(T)": 0.14, "ZBL": 0.409, "Kr–C": 0.402, "Molière": 0.49}, {"distance_Å": 2.6, "r²SCAN": 0.07, "LDA": 0.004, "PBE0": 0.075, "ωB97M-V": 0.071, "Hartree–Fock": 0.21, "MP2": 0.091, "CCSD(T)": 0.086, "ZBL": 0.266, "Kr–C": 0.242, "Molière": 0.286}, {"distance_Å": 2.8, "r²SCAN": 0.045, "LDA": -0.006, "PBE0": 0.044, "ωB97M-V": 0.043, "Hartree–Fock": 0.131, "MP2": 0.052, "CCSD(T)": 0.051, "ZBL": 0.176, "Kr–C": 0.147, "Molière": 0.168}], "closest_approach": {"about": "The turning point of a head-on collision with that energy in the centre-of-mass frame, by interpolating each method's energies.", "values": [{"energy_eV": 1, "distance_Å": {"r²SCAN": 1.449, "LDA": 1.37, "PBE0": 1.5, "ωB97M-V": 1.49, "Hartree–Fock": 1.72, "MP2": 1.499, "CCSD(T)": 1.51, "ZBL": 2.014, "Kr–C": 2.049, "Molière": 2.14}, "formulas'_errors_in_%_of_r²SCAN's_distance": {"ZBL": 39.0, "Kr–C": 41.4, "Molière": 47.6}, "of_the_methods_but_Hartree–Fock": {"spread_in_%_of_r²SCAN's_distance": 9.7, "against_ZBL": "all stop the atoms closer together"}}, {"energy_eV": 3, "distance_Å": {"r²SCAN": 1.2, "LDA": 1.169, "PBE0": 1.217, "ωB97M-V": 1.217, "Hartree–Fock": 1.283, "MP2": 1.203, "CCSD(T)": 1.217, "ZBL": 1.594, "Kr–C": 1.645, "Molière": 1.749}, "formulas'_errors_in_%_of_r²SCAN's_distance": {"ZBL": 32.8, "Kr–C": 37.1, "Molière": 45.8}, "of_the_methods_but_Hartree–Fock": {"spread_in_%_of_r²SCAN's_distance": 4.0, "against_ZBL": "all stop the atoms closer together"}}, {"energy_eV": 10, "distance_Å": {"r²SCAN": 0.968, "LDA": 0.956, "PBE0": 0.973, "ωB97M-V": 0.975, "Hartree–Fock": 0.995, "MP2": 0.969, "CCSD(T)": 0.974, "ZBL": 1.194, "Kr–C": 1.238, "Molière": 1.341}, "formulas'_errors_in_%_of_r²SCAN's_distance": {"ZBL": 23.4, "Kr–C": 27.9, "Molière": 38.6}, "of_the_methods_but_Hartree–Fock": {"spread_in_%_of_r²SCAN's_distance": 1.9, "against_ZBL": "all stop the atoms closer together"}}, {"energy_eV": 30, "distance_Å": {"r²SCAN": 0.761, "LDA": 0.756, "PBE0": 0.762, "ωB97M-V": 0.764, "Hartree–Fock": 0.769, "MP2": 0.764, "CCSD(T)": 0.764, "ZBL": 0.88, "Kr–C": 0.913, "Molière": 0.994}, "formulas'_errors_in_%_of_r²SCAN's_distance": {"ZBL": 15.7, "Kr–C": 20.1, "Molière": 30.7}, "of_the_methods_but_Hartree–Fock": {"spread_in_%_of_r²SCAN's_distance": 1.1, "against_ZBL": "all stop the atoms closer together"}}, {"energy_eV": 100, "distance_Å": {"r²SCAN": 0.535, "LDA": 0.534, "PBE0": 0.535, "ωB97M-V": 0.536, "Hartree–Fock": 0.535, "MP2": 0.537, "CCSD(T)": 0.536, "ZBL": 0.597, "Kr–C": 0.619, "Molière": 0.657}, "formulas'_errors_in_%_of_r²SCAN's_distance": {"ZBL": 11.5, "Kr–C": 15.7, "Molière": 22.7}, "of_the_methods_but_Hartree–Fock": {"spread_in_%_of_r²SCAN's_distance": 0.6, "against_ZBL": "all stop the atoms closer together"}}, {"energy_eV": 300, "distance_Å": {"r²SCAN": 0.364, "LDA": 0.3639, "PBE0": 0.3639, "ωB97M-V": 0.364, "Hartree–Fock": 0.3632, "MP2": 0.3644, "CCSD(T)": 0.3639, "ZBL": 0.395, "Kr–C": 0.407, "Molière": 0.4123}, "formulas'_errors_in_%_of_r²SCAN's_distance": {"ZBL": 8.5, "Kr–C": 11.8, "Molière": 13.3}, "of_the_methods_but_Hartree–Fock": {"spread_in_%_of_r²SCAN's_distance": 0.2, "against_ZBL": "all stop the atoms closer together"}}, {"energy_eV": 1000, "distance_Å": {"r²SCAN": 0.223, "LDA": 0.223, "PBE0": 0.223, "ωB97M-V": 0.2231, "Hartree–Fock": 0.2229, "MP2": 0.2232, "CCSD(T)": 0.223, "ZBL": 0.2296, "Kr–C": 0.2331, "Molière": 0.2288}, "formulas'_errors_in_%_of_r²SCAN's_distance": {"ZBL": 2.9, "Kr–C": 4.5, "Molière": 2.6}, "of_the_methods_but_Hartree–Fock": {"spread_in_%_of_r²SCAN's_distance": 0.1, "against_ZBL": "all stop the atoms closer together"}}, {"energy_eV": 3000, "distance_Å": {"r²SCAN": 0.1239, "LDA": 0.1238, "PBE0": 0.1238, "ωB97M-V": 0.1239, "Hartree–Fock": 0.1238, "MP2": 0.1239, "CCSD(T)": 0.1238, "ZBL": 0.1251, "Kr–C": 0.1264, "Molière": 0.123}, "formulas'_errors_in_%_of_r²SCAN's_distance": {"ZBL": 1.0, "Kr–C": 2.0, "Molière": -0.7}, "of_the_methods_but_Hartree–Fock": {"spread_in_%_of_r²SCAN's_distance": 0.0, "against_ZBL": "all stop the atoms closer together"}}]}, "momentum_transfer_cross_section": {"about": "The classical scattering integral of 1 − cos θ over the impact area, at that energy in the centre-of-mass frame, by our own quadrature. A calculated curve counts only where it's positive, so the pair's attraction is left out. The nuclear stopping is the energy that the moving atom loses to one at rest, integrated over the impact area, and so is that area times half its loss in a head-on collision. It's for the elements' mean masses, and leaves out electronic stopping.", "values": [{"energy_eV": 100, "area_Å²": {"r²SCAN": 1.15, "LDA": 1.14, "PBE0": 1.15, "ωB97M-V": 1.16, "Hartree–Fock": 1.15, "MP2": 1.16, "CCSD(T)": 1.15, "ZBL": 1.46, "Kr–C": 1.57, "Molière": 1.82}, "formulas'_errors_in_%_of_r²SCAN's_area": {"ZBL": 26.7, "Kr–C": 36.5, "Molière": 58.4}, "nuclear_stopping": {"He on Cu": {"energy_in_the_laboratory_eV": 106, "eV_Å²": {"r²SCAN": 13.6, "ZBL": 17.3}}, "Cu on He": {"energy_in_the_laboratory_eV": 1688, "eV_Å²": {"r²SCAN": 217.0, "ZBL": 274.0}}}}, {"energy_eV": 300, "area_Å²": {"r²SCAN": 0.558, "LDA": 0.558, "PBE0": 0.558, "ωB97M-V": 0.559, "Hartree–Fock": 0.555, "MP2": 0.561, "CCSD(T)": 0.558, "ZBL": 0.675, "Kr–C": 0.722, "Molière": 0.779}, "formulas'_errors_in_%_of_r²SCAN's_area": {"ZBL": 20.8, "Kr–C": 29.3, "Molière": 39.4}, "nuclear_stopping": {"He on Cu": {"energy_in_the_laboratory_eV": 319, "eV_Å²": {"r²SCAN": 19.9, "ZBL": 24.0}}, "Cu on He": {"energy_in_the_laboratory_eV": 5063, "eV_Å²": {"r²SCAN": 315.0, "ZBL": 381.0}}}}, {"energy_eV": 1000, "area_Å²": {"r²SCAN": 0.225, "LDA": 0.225, "PBE0": 0.224, "ωB97M-V": 0.225, "Hartree–Fock": 0.224, "MP2": 0.225, "CCSD(T)": 0.224, "ZBL": 0.25, "Kr–C": 0.262, "Molière": 0.26}, "formulas'_errors_in_%_of_r²SCAN's_area": {"ZBL": 11.3, "Kr–C": 16.5, "Molière": 15.6}, "nuclear_stopping": {"He on Cu": {"energy_in_the_laboratory_eV": 1063, "eV_Å²": {"r²SCAN": 26.6, "ZBL": 29.6}}, "Cu on He": {"energy_in_the_laboratory_eV": 16876, "eV_Å²": {"r²SCAN": 423.0, "ZBL": 471.0}}}}, {"energy_eV": 3000, "area_Å²": {"r²SCAN": 0.0811, "LDA": 0.0811, "PBE0": 0.081, "ωB97M-V": 0.0811, "Hartree–Fock": 0.081, "MP2": 0.0811, "CCSD(T)": 0.081, "ZBL": 0.0843, "Kr–C": 0.0865, "Molière": 0.083}, "formulas'_errors_in_%_of_r²SCAN's_area": {"ZBL": 4.0, "Kr–C": 6.8, "Molière": 2.4}, "nuclear_stopping": {"He on Cu": {"energy_in_the_laboratory_eV": 3189, "eV_Å²": {"r²SCAN": 28.8, "ZBL": 30.0}}, "Cu on He": {"energy_in_the_laboratory_eV": 50629, "eV_Å²": {"r²SCAN": 458.0, "ZBL": 476.0}}}}]}, "electronic_states": {"about": "In r²SCAN. The screening is the energy as a share of the bare nuclei's repulsion. The spin is the excess of electrons with one spin over those with the other, or 2S. Where S² is well over S(S + 1), the determinant mixes several spin states, and its spin needn't be the true ground state's. Other methods' spins are given where their lowest configuration's differs. A dipole is positive if the second atom's end is. The next configuration's energy is over the lowest's, and is given only where one that was run lies within 1 eV. It has to differ in its numbers of σ, π, δ or φ electrons, or of doubly filled orbitals.", "values": [{"distance_Å": 0.05, "screening": 0.683, "electrons": "15 σ, 12 π, 4 δ", "spin": 1, "S²": 0.76, "highest_filled_level_eV": -3.46, "dipole_D": -0.34, "next_configuration_eV": 0.4, "starts_tried": 5}, {"distance_Å": 0.07, "screening": 0.601, "electrons": "15 σ, 12 π, 4 δ", "spin": 1, "S²": 0.76, "highest_filled_level_eV": -3.41, "dipole_D": -0.46, "next_configuration_eV": 0.41, "starts_tried": 6}, {"distance_Å": 0.1, "screening": 0.505, "electrons": "15 σ, 12 π, 4 δ", "spin": 1, "S²": 0.76, "highest_filled_level_eV": -3.33, "dipole_D": -0.54, "next_configuration_eV": 0.37, "starts_tried": 6}, {"distance_Å": 0.125, "screening": 0.442, "electrons": "15 σ, 12 π, 4 δ", "spin": 1, "S²": 0.76, "highest_filled_level_eV": -3.3, "dipole_D": -0.56, "next_configuration_eV": 0.37, "starts_tried": 6}, {"distance_Å": 0.15, "screening": 0.39, "electrons": "15 σ, 12 π, 4 δ", "spin": 1, "S²": 0.76, "highest_filled_level_eV": -3.3, "dipole_D": -0.57, "next_configuration_eV": 0.4, "starts_tried": 6}, {"distance_Å": 0.2, "screening": 0.301, "electrons": "15 σ, 12 π, 4 δ", "spin": 1, "S²": 0.76, "highest_filled_level_eV": -3.31, "dipole_D": -0.63, "next_configuration_eV": 0.51, "starts_tried": 6}, {"distance_Å": 0.25, "screening": 0.232, "electrons": "15 σ, 12 π, 4 δ", "spin": 1, "S²": 0.76, "highest_filled_level_eV": -3.34, "dipole_D": -0.7, "next_configuration_eV": 0.62, "starts_tried": 6}, {"distance_Å": 0.3, "screening": 0.179, "electrons": "15 σ, 12 π, 4 δ", "spin": 1, "S²": 0.75, "highest_filled_level_eV": -3.36, "dipole_D": -0.77, "next_configuration_eV": 0.71, "starts_tried": 6}, {"distance_Å": 0.35, "screening": 0.14, "electrons": "15 σ, 12 π, 4 δ", "spin": 1, "S²": 0.75, "highest_filled_level_eV": -3.39, "dipole_D": -0.84, "next_configuration_eV": 0.8, "starts_tried": 6}, {"distance_Å": 0.4, "screening": 0.111, "electrons": "15 σ, 12 π, 4 δ", "spin": 1, "S²": 0.75, "highest_filled_level_eV": -3.43, "dipole_D": -0.91, "next_configuration_eV": 0.89, "starts_tried": 6}, {"distance_Å": 0.45, "screening": 0.0896, "electrons": "15 σ, 12 π, 4 δ", "spin": 1, "S²": 0.75, "highest_filled_level_eV": -3.47, "dipole_D": -0.99, "next_configuration_eV": 1.0, "starts_tried": 6}, {"distance_Å": 0.5, "screening": 0.0734, "electrons": "15 σ, 12 π, 4 δ", "spin": 1, "S²": 0.75, "highest_filled_level_eV": -3.52, "dipole_D": -1.1, "starts_tried": 6}, {"distance_Å": 0.6, "screening": 0.0504, "electrons": "15 σ, 12 π, 4 δ", "spin": 1, "S²": 0.75, "highest_filled_level_eV": -3.62, "dipole_D": -1.38, "starts_tried": 6}, {"distance_Å": 0.7, "screening": 0.0346, "electrons": "15 σ, 12 π, 4 δ", "spin": 1, "S²": 0.75, "highest_filled_level_eV": -3.71, "dipole_D": -1.71, "starts_tried": 6}, {"distance_Å": 0.8, "screening": 0.0234, "electrons": "15 σ, 12 π, 4 δ", "spin": 1, "S²": 0.75, "highest_filled_level_eV": -3.8, "dipole_D": -2.0, "starts_tried": 6}, {"distance_Å": 0.9, "screening": 0.0154, "electrons": "15 σ, 12 π, 4 δ", "spin": 1, "S²": 0.75, "highest_filled_level_eV": -3.88, "dipole_D": -2.21, "starts_tried": 6}, {"distance_Å": 1.0, "screening": 0.0101, "electrons": "15 σ, 12 π, 4 δ", "spin": 1, "S²": 0.75, "highest_filled_level_eV": -3.95, "dipole_D": -2.33, "starts_tried": 6}, {"distance_Å": 1.1, "screening": 0.00656, "electrons": "15 σ, 12 π, 4 δ", "spin": 1, "S²": 0.75, "highest_filled_level_eV": -4.04, "dipole_D": -2.39, "starts_tried": 6}, {"distance_Å": 1.2, "screening": 0.00431, "electrons": "15 σ, 12 π, 4 δ", "spin": 1, "S²": 0.75, "highest_filled_level_eV": -4.12, "dipole_D": -2.39, "starts_tried": 6}, {"distance_Å": 1.3, "screening": 0.0029, "electrons": "15 σ, 12 π, 4 δ", "spin": 1, "S²": 0.75, "highest_filled_level_eV": -4.21, "dipole_D": -2.34, "starts_tried": 8}, {"distance_Å": 1.4, "screening": 0.00203, "electrons": "15 σ, 12 π, 4 δ", "spin": 1, "S²": 0.75, "highest_filled_level_eV": -4.3, "dipole_D": -2.24, "starts_tried": 9}, {"distance_Å": 1.5, "screening": 0.0015, "electrons": "15 σ, 12 π, 4 δ", "spin": 1, "S²": 0.75, "highest_filled_level_eV": -4.4, "dipole_D": -2.11, "starts_tried": 9}, {"distance_Å": 1.6, "screening": 0.00116, "electrons": "15 σ, 12 π, 4 δ", "spin": 1, "S²": 0.75, "highest_filled_level_eV": -4.49, "dipole_D": -1.96, "starts_tried": 9}, {"distance_Å": 1.8, "screening": 0.000791, "electrons": "15 σ, 12 π, 4 δ", "spin": 1, "S²": 0.75, "highest_filled_level_eV": -4.67, "dipole_D": -1.62, "starts_tried": 9}, {"distance_Å": 2.0, "screening": 0.000582, "electrons": "15 σ, 12 π, 4 δ", "spin": 1, "S²": 0.75, "highest_filled_level_eV": -4.82, "dipole_D": -1.27, "starts_tried": 8}, {"distance_Å": 2.2, "screening": 0.00043, "electrons": "15 σ, 12 π, 4 δ", "spin": 1, "S²": 0.75, "highest_filled_level_eV": -4.86, "dipole_D": -0.97, "starts_tried": 8}, {"distance_Å": 2.4, "screening": 0.000311, "electrons": "15 σ, 12 π, 4 δ", "spin": 1, "S²": 0.75, "highest_filled_level_eV": -4.84, "dipole_D": -0.72, "starts_tried": 8}, {"distance_Å": 2.6, "screening": 0.000219, "electrons": "15 σ, 12 π, 4 δ", "spin": 1, "S²": 0.75, "highest_filled_level_eV": -4.85, "dipole_D": -0.52, "starts_tried": 8}, {"distance_Å": 2.8, "screening": 0.000152, "electrons": "15 σ, 12 π, 4 δ", "spin": 1, "S²": 0.75, "highest_filled_level_eV": -4.87, "dipole_D": -0.38, "starts_tried": 8}]}, "convergence_with_the_basis": [{"distance_Å": 0.125, "r²SCAN_eV": {"double_zeta": 2959.3, "triple_zeta": 2954.8, "quadruple_zeta": 2954.3}, "triple_over_quadruple_in_%": 0.0}, {"distance_Å": 0.35, "r²SCAN_eV": {"double_zeta": 336.1, "triple_zeta": 333.4, "quadruple_zeta": 332.5}, "triple_over_quadruple_in_%": 0.2}, {"distance_Å": 0.8, "r²SCAN_eV": {"double_zeta": 24.78, "triple_zeta": 24.38, "quadruple_zeta": 24.33}, "triple_over_quadruple_in_%": 0.2}, {"distance_Å": 1.2, "r²SCAN_eV": {"double_zeta": 3.04, "triple_zeta": 3.0, "quadruple_zeta": 2.989}, "triple_over_quadruple_in_%": 0.4}], "against_VASP": {"about": "How close VASP's PAW files can come. These are other runs than those above: r²SCAN without spin and with Fermi smearing of 0.3 eV, for the pair and its atoms, so that both codes treat spin and occupations alike. The values are free energies. VASP had its PBE-made files, a cubic box of 11 Å and the stated cutoff. Its error is against PySCF with all electrons, and includes those of its frozen cores, its overlapping spheres, its cutoff and its box, and that of PySCF's basis. The box's reached 3.5% in tests with Cs, at 3 eV. VASP's error is given as a percentage only where the all-electron repulsion is over 3 eV. A null is a run that didn't converge or finish, as VASP's may not where its spheres overlap far.", "values": [{"distance_Å": 0.45, "all_electrons_eV": 166.5, "VASP_eV": {"He and Cu at 400 eV": 184.2, "He and Cu_pv at 400 eV": 244.5, "He_GW and Cu_sv_GW at 900 eV": 256.7}, "error_in_%": {"He and Cu at 400 eV": 10.7, "He and Cu_pv at 400 eV": 46.9, "He_GW and Cu_sv_GW at 900 eV": 54.2}}, {"distance_Å": 0.5, "all_electrons_eV": 122.8, "VASP_eV": {"He and Cu at 400 eV": 138.0, "He and Cu_pv at 400 eV": 178.0, "He_GW and Cu_sv_GW at 900 eV": 182.9}, "error_in_%": {"He and Cu at 400 eV": 12.4, "He and Cu_pv at 400 eV": 45.0, "He_GW and Cu_sv_GW at 900 eV": 48.9}}, {"distance_Å": 0.6, "all_electrons_eV": 70.39, "VASP_eV": {"He and Cu at 400 eV": 77.18, "He and Cu_pv at 400 eV": 94.66, "He_GW and Cu_sv_GW at 900 eV": 94.71}, "error_in_%": {"He and Cu at 400 eV": 9.7, "He and Cu_pv at 400 eV": 34.5, "He_GW and Cu_sv_GW at 900 eV": 34.5}}, {"distance_Å": 0.7, "all_electrons_eV": 41.55, "VASP_eV": {"He and Cu at 400 eV": 42.34, "He and Cu_pv at 400 eV": 50.54, "He_GW and Cu_sv_GW at 900 eV": 49.9}, "error_in_%": {"He and Cu at 400 eV": 1.9, "He and Cu_pv at 400 eV": 21.6, "He_GW and Cu_sv_GW at 900 eV": 20.1}}, {"distance_Å": 0.8, "all_electrons_eV": 24.63, "VASP_eV": {"He and Cu at 400 eV": 23.01, "He and Cu_pv at 400 eV": 27.44, "He_GW and Cu_sv_GW at 900 eV": 26.9}, "error_in_%": {"He and Cu at 400 eV": -6.6, "He and Cu_pv at 400 eV": 11.4, "He_GW and Cu_sv_GW at 900 eV": 9.2}}, {"distance_Å": 0.9, "all_electrons_eV": 14.58, "VASP_eV": {"He and Cu at 400 eV": 12.89, "He and Cu_pv at 400 eV": 15.42, "He_GW and Cu_sv_GW at 900 eV": 15.0}, "error_in_%": {"He and Cu at 400 eV": -11.6, "He and Cu_pv at 400 eV": 5.7, "He_GW and Cu_sv_GW at 900 eV": 2.9}}, {"distance_Å": 1.0, "all_electrons_eV": 8.659, "VASP_eV": {"He and Cu at 400 eV": 7.739, "He and Cu_pv at 400 eV": 8.961, "He_GW and Cu_sv_GW at 900 eV": 8.689}, "error_in_%": {"He and Cu at 400 eV": -10.6, "He and Cu_pv at 400 eV": 3.5, "He_GW and Cu_sv_GW at 900 eV": 0.3}}, {"distance_Å": 1.1, "all_electrons_eV": 5.203, "VASP_eV": {"He and Cu at 400 eV": 4.953, "He and Cu_pv at 400 eV": 5.362, "He_GW and Cu_sv_GW at 900 eV": 5.205}, "error_in_%": {"He and Cu at 400 eV": -4.8, "He and Cu_pv at 400 eV": 3.1, "He_GW and Cu_sv_GW at 900 eV": 0.1}}, {"distance_Å": 1.2, "all_electrons_eV": 3.201, "VASP_eV": {"He and Cu at 400 eV": 3.242, "He and Cu_pv at 400 eV": 3.271, "He_GW and Cu_sv_GW at 900 eV": 3.211}, "error_in_%": {"He and Cu at 400 eV": 1.3, "He and Cu_pv at 400 eV": 2.2, "He_GW and Cu_sv_GW at 900 eV": 0.3}}, {"distance_Å": 1.3, "all_electrons_eV": 2.045, "VASP_eV": {"He and Cu at 400 eV": 2.128, "He and Cu_pv at 400 eV": 2.087, "He_GW and Cu_sv_GW at 900 eV": 2.05}}, {"distance_Å": 1.4, "all_electrons_eV": 1.375, "VASP_eV": {"He and Cu at 400 eV": 1.424, "He and Cu_pv at 400 eV": 1.398, "He_GW and Cu_sv_GW at 900 eV": 1.372}}, {"distance_Å": 1.5, "all_electrons_eV": 0.979, "VASP_eV": {"He and Cu at 400 eV": 1.006, "He and Cu_pv at 400 eV": 1.002, "He_GW and Cu_sv_GW at 900 eV": 0.974}}, {"distance_Å": 1.6, "all_electrons_eV": 0.735, "VASP_eV": {"He and Cu at 400 eV": 0.75, "He and Cu_pv at 400 eV": 0.742, "He_GW and Cu_sv_GW at 900 eV": 0.73}}]}, "run_times": ["a free atom's levels in PySCF, in r²SCAN and then Hartree–Fock, to choose its frozen core, 2 runs (1 atoms): 2 to 3 s each on 16 vCPUs (AMD EPYC).", "all-electron runs of a free atom in PySCF: a search of its configurations in r²SCAN, and then LDA, PBE0, ωB97M-V, Hartree–Fock, MP2 and CCSD(T), 2 runs (1 atoms): 6 to 70 s each on 16 vCPUs (AMD EPYC).", "all-electron runs of the pair at each distance in PySCF: a search of its configurations in r²SCAN, and then LDA, PBE0, ωB97M-V, Hartree–Fock, MP2 and CCSD(T) (2 atoms): 1,143 s on 16 vCPUs (AMD EPYC).", "a search of the pair's configurations, in all-electron Hartree–Fock in PySCF (2 atoms): 177 s on 16 vCPUs (Intel Xeon).", "all-electron runs of a free atom in PySCF, from each high-spin filling of its s and d orbitals: r²SCAN, LDA, PBE0, ωB97M-V, Hartree–Fock, MP2 and CCSD(T) (1 atoms): 85 s on 16 vCPUs (AMD EPYC).", "all-electron r²SCAN single points without spin in PySCF, of the pair and its atoms (2 atoms): 26 s on 16 vCPUs (AMD EPYC)."]}